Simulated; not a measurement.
{"about": "The threshold displacement energy is the least kinetic energy that one atom of a crystal has to be given for a defect to be left behind. It decides which ions and electrons damage the crystal in plasma etching, ion implantation and electron microscopy, and it depends strongly on the direction of the kick.", "case": "Si, bonded to 4 C, in SiC (4H structure), kicked in one direction (random direction 5, along [0.71 0.07 −0.78 1], 22° from pointing at a bonded neighbour)", "series": ["Displacing Si, bonded to 4 C, in SiC (4H structure), as the kick's direction (indexed in hexagonal axes) changes", "Displacing an atom A, bonded to 4 X, in crystals AX of the 4H structure, with the kick's direction fixed (random direction 5, along [0.71 0.07 −0.78 1], 22° from pointing at a bonded neighbour), as the crystal changes"], "method": "Born–Oppenheimer molecular dynamics in r²SCAN, in VASP (plane waves to 400 eV, the PAW files Si_GW, C_GW_new, the Γ point alone, no spin, and Gaussian smearing of 0.1 eV), in a cell of 192 atoms at the lattice constants of r²SCAN. One atom of the relaxed crystal is given the kick, and our own velocity Verlet integrator moves the atoms on VASP's forces. Friction on the half of the atoms that lie farthest from the kick stands in for the rest of the crystal. A trajectory ends once every atom is back on a site of its own element, though not necessarily its first one, or once the damage has stopped changing. What is left is then relaxed, and counts as damage if an atom is still out of place and the cell lies over 0.5 eV above the perfect one. The kick is raised in strides of 20%, or more while no atom gets far, and the first stride that leaves damage is halved. Where an atom first went over 1.8 bonds and came back, at under two thirds of the threshold, the kicks 9.5% on either side are tried too. Of this element's two sites, the struck one is that with an atom of the other element 3.15 Å away along c.", "limits": "The nuclei are classical and start at rest, with no thermal or zero-point motion, which would blur the threshold. The electrons stay in their lowest state without spin, so excited states and doping play no part. The cell as a whole is neutral, though a vacancy and an interstitial in it can take opposite charges. Damage counts as lasting if it's still there at the end, however small the barrier to its healing, so much of it may not survive at room temperature. A stronger kick doesn't always leave more damage, and a narrow window of damage can be missed between the kicks that were tried, or below them.", "tests_of_the_method": "The cell's size, the friction and the rules for ending a trajectory were tested without DFT, on 180 thresholds in eight classical models of Si, diamond, SiC, GaN, CdTe, quartz and MgO, against longer runs in cells of about 4,000 atoms with no friction, and with the damage relaxed in both. Of the thresholds for any damage, 60% were the same and 86% within 20%, but 8% differed by over a factor of 1.5, and those for a vacancy and an interstitial did about as well. In the same models a search in steps of 9.5% found a lower window of damage in a tenth of the cases, a median 30% lower. The PAW files' errors at short range are from two free atoms' energy in r²SCAN, in VASP at 400 eV, less that with all electrons, in PySCF. Of 24 relaxed vacancy–interstitial pairs that were drawn at random (in Al2O3, AlN, GaAs, Ge, MgO, Si3N4, SiC, SiGe, SiO2), and run for 0.5 ps at about 250 K, 24 lasted. ", "lab_check": "In tetrahedral semiconductors this method passed its check against measurements. It sets r²SCAN's least threshold for a vacancy and an interstitial, over 10 to 16 directions, against one study's least threshold for each atom, as measured by irradiation with electrons: Si in Si, 10.4 against 12.9 eV (−19%, Loferski and Rappaport, Phys. Rev. 111, 432 (1958)); Ge in Ge, 9.52 against 14.5 eV (−34%, Loferski and Rappaport, Phys. Rev. 111, 432 (1958)); C in diamond, 31.1 against 35 eV (−11%, Phys. Rev. B 14, 3690 (1976)); C in SiC (3C), 18 against 21 eV (−14%, Limoge, C. R. Physique 9, 370 (2008)); As in GaAs, 10.4 against 10 eV (+4%, Barry et al., IEEE Trans. Nucl. Sci. 37, 1726 (1990)); P in InP, 10.4 against 8 eV (+30%, Massarani and Bourgoin, Phys. Rev. B 34, 2470 (1986)); Ga in GaN, 23.7 against 19 eV (+25%, IEEE Trans. Nucl. Sci. (2002)). The median error is 19%, against a pass mark of 25%. Of the 13 pairs whose measured values differ by a factor of 1.5 or more, 11 are in the right order, against a mark of 80%, and the error in their log ratios is 32% of those ratios' size, against a mark of 50%. Our rule for an empty site was changed after InP's first results had been seen. That is 7 of the 14 atoms that were planned, and the rest were left out for their cost and their little use in chips. Indium in InP wasn't among them, as its two measurements disagree (3 to 4 eV, and 6.7), but our 10.4 eV is at least 55% over both, and with 6.7 the pairs' order would just miss its mark. Our damage may be among any element and has to last only a picosecond or less, whereas a measurement is put down to one element, and sees only defects that last far longer.", "crystal_in_r²SCAN": {"name": "SiC (4H structure)", "axes_in_which_directions_are_indexed_Å": {"a": [3.077, 0.0, 0.0], "b": [-1.539, 2.665, 0.0], "c": [0.0, 0.0, 10.075]}, "volume_per_atom_Å³": 10.33, "masses_Da": {"Si": 28.08, "C": 12.01}, "shortest_distance_between_the_supercell's_images_Å": 13.7, "the_struck_atom's_bonds_Å": {"C": [1.88, 1.88, 1.88, 1.89]}, "the_struck_atom's_Bader_charge": 2.74, "mean_Bader_charges": {"Si": 2.74, "C": -2.74}}, "direction": {"name": "random direction 5, along [0.71 0.07 −0.78 1], 22° from pointing at a bonded neighbour", "unit_vector": [0.302, 0.209, 0.93], "atoms_near_its_line": [{"element": "C", "ahead_Å": 1.76, "aside_Å": 0.69}, {"element": "Si", "ahead_Å": 2.62, "aside_Å": 1.62}, {"element": "Si", "ahead_Å": 2.71, "aside_Å": 1.46}, {"element": "C", "ahead_Å": 4.39, "aside_Å": 1.85}, {"element": "C", "ahead_Å": 4.48, "aside_Å": 1.61}, {"element": "Si", "ahead_Å": 4.69, "aside_Å": 1.85}]}, "threshold_displacement_energy_in_r²SCAN": {"for_any_lasting_damage": {"eV": 64.5, "between_eV": [61.6, 67.5]}, "for_a_vacancy_and_an_interstitial": {"eV": 64.5, "between_eV": [61.6, 67.5]}, "about": "Each is the middle of the two kicks that it lies between. The second needs an empty site: one that is left over when as many sites as possible are each given an atom of their own, within 0.8 of their shortest bond, or 0.65 for an atom of another element that has a nearer site. The second is usually sought up to three times the first, or 153 eV. The first also counts switched bonds and swapped atoms, if they cost over 0.5 eV. Either counts damage among any of the crystal's elements, and not only the struck one."}, "kicks_tried_in_r²SCAN": [{"kick_eV": 11.9, "outcome": "no damage: the crystal healed", "farthest_move_of_the_struck_atom_Å": 0.98, "most_kinetic_energy_of_another_atom_eV": 3.9, "fs": 83, "steps": 39, "drift_in_energy_as_percent_of_the_kick": 0.1}, {"kick_eV": 17.2, "outcome": "no damage: the crystal healed", "farthest_move_of_the_struck_atom_Å": 1.32, "most_kinetic_energy_of_another_atom_eV": 6.0, "fs": 160, "steps": 75, "drift_in_energy_as_percent_of_the_kick": -0.2}, {"kick_eV": 20.6, "outcome": "no damage: the crystal healed", "farthest_move_of_the_struck_atom_Å": 1.63, "most_kinetic_energy_of_another_atom_eV": 7.4, "fs": 120, "steps": 75, "drift_in_energy_as_percent_of_the_kick": -0.1}, {"kick_eV": 24.8, "outcome": "no damage: the crystal healed", "farthest_move_of_the_struck_atom_Å": 2.14, "most_kinetic_energy_of_another_atom_eV": 9.1, "fs": 169, "steps": 92, "drift_in_energy_as_percent_of_the_kick": 0.1}, {"kick_eV": 29.7, "outcome": "no damage: the crystal healed", "farthest_move_of_the_struck_atom_Å": 2.42, "most_kinetic_energy_of_another_atom_eV": 11.0, "fs": 164, "steps": 85, "drift_in_energy_as_percent_of_the_kick": 0.0}, {"kick_eV": 35.7, "outcome": "no damage: the crystal healed", "farthest_move_of_the_struck_atom_Å": 2.59, "most_kinetic_energy_of_another_atom_eV": 13.3, "fs": 133, "steps": 78, "drift_in_energy_as_percent_of_the_kick": -0.1}, {"kick_eV": 42.8, "outcome": "no damage: the crystal healed", "farthest_move_of_the_struck_atom_Å": 2.74, "most_kinetic_energy_of_another_atom_eV": 15.9, "fs": 129, "steps": 92, "drift_in_energy_as_percent_of_the_kick": -0.1}, {"kick_eV": 51.4, "outcome": "no damage: the crystal healed", "farthest_move_of_the_struck_atom_Å": 2.93, "most_kinetic_energy_of_another_atom_eV": 18.9, "fs": 197, "steps": 129, "drift_in_energy_as_percent_of_the_kick": 0.0}, {"kick_eV": 61.6, "outcome": "no damage: the crystal healed", "farthest_move_of_the_struck_atom_Å": 3.17, "most_kinetic_energy_of_another_atom_eV": 22.2, "fs": 268, "steps": 159, "drift_in_energy_as_percent_of_the_kick": -0.1}, {"kick_eV": 67.5, "outcome": "damage (empty sites: 1 C and 1 Si; atoms between sites or sharing one: 2 C and 2 Si)", "farthest_move_of_the_struck_atom_Å": 4.37, "most_kinetic_energy_of_another_atom_eV": 24.0, "stored_energy_eV": 24.6, "fs": 362, "steps": 186, "drift_in_energy_as_percent_of_the_kick": -0.2}, {"kick_eV": 74.0, "outcome": "damage (empty sites: 1 C and 1 Si; atoms between sites or sharing one: 2 C and 2 Si)", "farthest_move_of_the_struck_atom_Å": 4.54, "most_kinetic_energy_of_another_atom_eV": 26.0, "stored_energy_eV": 24.2, "fs": 394, "steps": 205, "drift_in_energy_as_percent_of_the_kick": -0.4}], "course_of_the_weakest_damaging_kick_in_r²SCAN": {"kick_eV": 67.5, "columns": ["fs", "the struck atom's distance from its site, Å", "its kinetic energy, eV", "the cell's potential energy, eV"], "rows": [[3.67, 0.77, 53.5, 12.66], [5.32, 1.06, 38.34, 19.64], [7.17, 1.33, 29.42, 15.87], [11.22, 1.84, 23.04, 19.91], [16.64, 2.44, 18.79, 31.59], [24.56, 3.11, 4.64, 35.2], [36.79, 3.34, 0.72, 45.11], [55.82, 3.38, 0.04, 49.93], [82.1, 3.67, 1.33, 46.6], [123.38, 4.31, 1.4, 44.61], [183.56, 4.19, 0.77, 42.65], [277.49, 4.04, 0.2, 38.77]], "highest_potential_energy": {"eV": 51.54, "as_percent_of_the_kick": 76, "fs": 66.6, "the_struck_atom's_distance_from_its_site_Å": 3.44}, "most_kinetic_energy_of_another_atom": {"element": "C", "eV": 24.03, "fs": 8.4}, "closest_approaches_Å": {"C–C": 1.08, "C–Si": 1.18, "Si–Si": 1.63}, "error_of_the_PAW_files_for_two_free_atoms_that_close_as_percent_of_the_kick": {"C–C": 0.1, "C–Si": 0.1, "Si–Si": 0.0}}, "what_it_leaves_in_r²SCAN": {"kick_eV": 67.5, "the_struck_atom_ends": "on another site of its own element, 4.2 Å from its start", "empty_sites": [{"element": "Si", "from_the_struck_atom's_site_Å": 0.0}, {"element": "C", "from_the_struck_atom's_site_Å": 1.89}], "atoms_out_of_place": 4, "those_atoms": [{"atom": "another C (number 62)", "moved_Å": 3.34, "nearest_site": "C", "from_that_site_Å": 0.73, "from_the_nearest_empty_site_or_its_periodic_image_Å": 5.48, "shares_that_site_with_number": 38, "neighbours_Å": [["C", 1.35], ["Si", 1.78], ["Si", 1.78]]}, {"atom": "another Si (number 122)", "moved_Å": 2.33, "nearest_site": "Si", "from_that_site_Å": 1.24, "from_the_nearest_empty_site_or_its_periodic_image_Å": 5.8, "shares_that_site_with_number": 153, "neighbours_Å": [["C", 1.76], ["C", 1.87], ["C", 1.9], ["C", 1.96], ["Si", 2.16], ["Si", 2.32], ["Si", 2.46], ["Si", 2.49]]}, {"atom": "another Si (number 153)", "moved_Å": 1.11, "nearest_site": "Si", "from_that_site_Å": 1.11, "from_the_nearest_empty_site_or_its_periodic_image_Å": 6.17, "shares_that_site_with_number": 122, "neighbours_Å": [["C", 1.77], ["C", 1.96], ["C", 1.97], ["Si", 2.16], ["Si", 2.31], ["Si", 2.31], ["Si", 2.39]]}, {"atom": "another C (number 38)", "moved_Å": 0.63, "nearest_site": "C", "from_that_site_Å": 0.63, "from_the_nearest_empty_site_or_its_periodic_image_Å": 5.43, "shares_that_site_with_number": 62, "neighbours_Å": [["C", 1.35], ["Si", 1.79], ["Si", 1.8]]}], "atoms_that_took_a_like_atom's_site": 2, "stored_energy_eV": 24.6, "stored_as_percent_of_the_kick": 36}, "energies_by_method": {"about": "Single points in VASP, without spin, on the r²SCAN structures from the kick of 67.5 eV, each less the perfect cell's energy in the same method. They show how far the methods agree on the energies behind the threshold, and aren't thresholds themselves.", "potential_energy_of_its_highest_frame": {"r²SCAN": {"eV": 51.54}, "PBEsol": {"eV": 48.15, "percent_over_r²SCAN": -6.6}, "RPBE": {"eV": 49.64, "percent_over_r²SCAN": -3.7}, "HSE06": {"eV": 51.9, "percent_over_r²SCAN": 0.7}, "with_other_settings": {"r²SCAN on four k-points": {"eV": 51.39, "percent_over_r²SCAN": -0.3}}, "the_methods_agree_on_its_sign": true}, "energy_stored_in_the_relaxed_damage": {"r²SCAN": {"eV": 24.6}, "PBEsol": {"eV": 23.06, "percent_over_r²SCAN": -6.3}, "RPBE": {"eV": 23.68, "percent_over_r²SCAN": -3.8}, "HSE06": {"eV": 24.98, "percent_over_r²SCAN": 1.5}, "with_other_settings": {"r²SCAN on four k-points": {"eV": 24.5, "percent_over_r²SCAN": -0.4}}, "the_methods_agree_on_its_sign": true}, "spin": "In r²SCAN, from parallel moments on the atoms around the damage, spin lowers its energy by 0.03 eV (0%), with a net moment of 2.0 μB."}, "projectiles_from_r²SCAN's_threshold_for_any_damage": {"about": "The least energy with which each could hand a free atom of this element 64.5 eV, in one head-on collision. These aren't a real ion's thresholds: it loses energy on its way in and pushes on several atoms at once, but in a compound can hand on more by way of another element's atom.", "ions_eV": {"H": 482.0, "He": 148.0, "B": 80.4, "F": 67.0, "Ar": 66.5, "As": 81.3, "Xe": 111.0}, "electron_keV": 540.0}, "structures": {"about": "Lengths are in Å, positions are Cartesian, and atoms are counted from 0.", "primitive_cell": {"symbols": ["Si", "Si", "Si", "Si", "C", "C", "C", "C"], "cell": [[3.0771, 0.0, 0.0], [-1.5386, 2.6649, 0.0], [0.0, 0.0, 10.075]], "positions": [[1.5386, 2.6649, 10.0748], [0.0, 0.0, 5.0373], [0.0, 1.7766, 2.519], [1.5386, 0.8883, 7.5565], [0.0, 0.0, 1.8881], [0.0, 0.0, 6.9256], [0.0, 1.7766, 4.4136], [1.5386, 0.8883, 9.4511]]}, "struck_atom_of_the_primitive_cell": 0, "supercell_in_primitive_vectors": [[-3, 0, 1], [3, 0, 1], [5, 4, 0]], "struck_atom_of_the_supercell": {"number": 0, "starts_at": [-4.616, 2.665, 20.15]}, "supercell_after_the_kick_of_67.5_eV": {"symbols": ["Si", "Si", "Si", "Si", "C", "C", "C", "C", "Si", "Si", "Si", "Si", "C", "C", "C", "C", "Si", "Si", "Si", "Si", "C", "C", "C", "C", "Si", "Si", "Si", "Si", "C", "C", "C", "C", "Si", "Si", "Si", "Si", "C", "C", "C", "C", "Si", "Si", "Si", "Si", "C", "C", "C", "C", "Si", "Si", "Si", "Si", "C", "C", "C", "C", "Si", "Si", "Si", "Si", "C", "C", "C", "C", "Si", "Si", "Si", "Si", "C", "C", "C", "C", "Si", "Si", "Si", "Si", "C", "C", "C", "C", "Si", "Si", "Si", "Si", "C", "C", "C", "C", "Si", "Si", "Si", "Si", "C", "C", "C", "C", "Si", "Si", "Si", "Si", "C", "C", "C", "C", "Si", "Si", "Si", "Si", "C", "C", "C", "C", "Si", "Si", "Si", "Si", "C", "C", "C", "C", "Si", "Si", "Si", "Si", "C", "C", "C", "C", "Si", "Si", "Si", "Si", "C", "C", "C", "C", "Si", "Si", "Si", "Si", "C", "C", "C", "C", "Si", "Si", "Si", "Si", "C", "C", "C", "C", "Si", "Si", "Si", "Si", "C", "C", "C", "C", "Si", "Si", "Si", "Si", "C", "C", "C", "C", "Si", "Si", "Si", "Si", "C", "C", "C", "C", "Si", "Si", "Si", "Si", "C", "C", "C", "C", "Si", "Si", "Si", "Si", "C", "C", "C", "C"], "cell": [[-9.2314, 0.0, 10.075], [9.2314, 0.0, 10.075], [9.2314, 10.6595, 0.0]], "positions": [[-1.65, 4.38, 22.57], [-6.14, 0.0, 15.12], [-6.11, 1.73, 12.59], [-4.62, 0.91, 17.69], [-6.14, -0.03, 11.95], [-6.15, 0.01, 16.99], [-6.14, 1.76, 14.48], [-4.62, 0.76, 19.48], [-1.6, 2.67, 20.1], [-3.04, 0.0, 15.12], [-3.05, 1.77, 12.62], [-1.54, 0.9, 17.6], [-3.06, -0.01, 11.97], [-3.07, 0.02, 16.98], [-3.05, 1.81, 14.5], [-1.53, 0.88, 19.5], [-3.11, 5.27, 20.1], [-4.61, 2.66, 15.14], [-4.56, 4.43, 12.61], [-3.11, 3.56, 17.71], [-4.6, 2.65, 11.97], [-4.62, 2.67, 17.0], [-4.59, 4.44, 14.49], [-2.98, 3.61, 19.5], [1.58, 2.67, 10.05], [0.01, 0.0, 5.04], [0.0, 1.76, 2.5], [1.55, 0.9, 7.54], [0.0, 0.0, 1.88], [0.0, 0.01, 6.92], [0.01, 1.78, 4.39], [1.54, 0.89, 9.43], [1.56, 2.63, 20.1], [0.06, -0.3, 15.09], [-0.1, 1.66, 12.42], [1.55, 0.88, 17.62], [0.02, -0.11, 11.84], [0.02, -0.01, 16.96], [0.0, 2.32, 14.81], [1.55, 0.86, 19.51], [0.0, 5.31, 20.1], [-1.67, 2.89, 15.16], [-1.53, 4.47, 12.6], [-0.01, 3.57, 17.66], [-1.56, 2.69, 11.94], [-1.55, 2.7, 17.02], [-1.6, 4.6, 14.48], [0.03, 3.53, 19.56], [-1.54, 7.99, 20.11], [-3.11, 5.41, 15.13], [-3.08, 7.13, 12.6], [-1.56, 6.21, 17.64], [-3.07, 5.34, 11.98], [-3.1, 5.35, 17.0], [-3.09, 7.17, 14.49], [-1.53, 6.22, 19.55], [4.63, 2.66, 20.17], [3.08, -0.02, 15.12], [3.0, 1.77, 12.63], [4.62, 0.88, 17.64], [3.09, 0.02, 11.96], [3.08, -0.01, 17.0], [-0.19, 1.17, 14.13], [4.62, 0.88, 19.53], [3.11, 5.34, 20.11], [1.65, 2.81, 15.29], [1.52, 4.42, 12.61], [3.12, 3.58, 17.69], [1.5, 2.64, 11.96], [1.59, 2.7, 17.13], [1.56, 4.5, 14.51], [3.12, 3.56, 19.56], [1.54, 7.99, 20.11], [-0.01, 5.37, 15.12], [0.0, 7.12, 12.61], [1.53, 6.23, 17.63], [0.01, 5.33, 11.99], [-0.01, 5.34, 17.01], [0.0, 7.14, 14.5], [1.54, 6.2, 19.54], [0.02, 10.63, 20.07], [-1.55, 8.01, 15.11], [-1.55, 9.8, 12.6], [-0.01, 8.88, 17.61], [-1.54, 8.02, 11.99], [-1.55, 7.99, 17.0], [-1.54, 9.79, 14.49], [-0.01, 8.86, 19.48], [7.68, 2.67, 20.14], [6.16, 0.01, 15.11], [6.11, 1.79, 12.59], [7.69, 0.89, 17.62], [6.13, 0.03, 11.96], [6.15, 0.01, 16.99], [6.15, 1.8, 14.49], [7.69, 0.89, 19.51], [6.14, 5.34, 20.18], [4.62, 2.67, 15.14], [4.59, 4.39, 12.61], [6.14, 3.55, 17.65], [3.05, 1.78, 14.53], [4.62, 2.66, 17.02], [4.62, 4.43, 14.5], [6.15, 3.56, 19.53], [4.61, 8.03, 20.15], [3.09, 5.37, 15.12], [3.08, 7.09, 12.59], [4.6, 6.25, 17.65], [3.07, 5.28, 11.97], [3.08, 5.35, 17.02], [3.07, 7.13, 14.49], [4.63, 6.24, 19.53], [3.11, 10.71, 20.11], [1.53, 8.01, 15.11], [1.54, 9.76, 12.59], [3.07, 8.91, 17.64], [1.54, 7.99, 11.97], [1.54, 8.0, 17.0], [1.55, 9.78, 14.48], [3.05, 8.88, 19.54], [9.25, 5.32, 20.17], [7.72, 2.64, 15.12], [9.47, 5.2, 13.9], [9.24, 3.53, 17.67], [7.66, 2.64, 11.94], [7.69, 2.68, 17.0], [7.74, 4.44, 14.43], [9.21, 3.53, 19.55], [7.69, 8.02, 20.19], [6.12, 5.39, 15.15], [6.11, 7.09, 12.57], [7.61, 6.27, 17.81], [6.11, 5.3, 11.94], [6.12, 5.33, 17.05], [6.06, 7.1, 14.45], [7.68, 6.22, 19.64], [6.11, 10.71, 20.12], [4.58, 8.03, 15.12], [4.63, 9.76, 12.59], [6.14, 8.94, 17.67], [4.61, 7.98, 11.94], [4.62, 8.02, 17.01], [4.64, 9.79, 14.48], [6.17, 8.88, 19.56], [12.31, 5.26, 20.14], [10.8, 2.62, 15.1], [11.02, 4.29, 12.44], [12.31, 3.55, 17.7], [10.8, 2.58, 11.9], [10.77, 2.68, 16.97], [10.94, 4.33, 14.32], [12.18, 3.62, 19.49], [10.77, 8.0, 20.16], [8.41, 5.8, 15.69], [9.23, 7.2, 12.5], [10.79, 6.21, 17.69], [9.27, 5.29, 12.04], [9.21, 5.34, 17.2], [9.3, 7.01, 14.42], [10.77, 6.24, 19.57], [9.22, 10.66, 20.13], [7.57, 7.89, 15.19], [7.7, 9.75, 12.59], [9.23, 8.89, 17.66], [7.67, 7.97, 11.94], [7.67, 8.04, 17.08], [7.68, 9.63, 14.49], [9.24, 8.89, 19.54], [13.84, 7.98, 20.13], [12.36, 5.31, 15.11], [12.33, 7.1, 12.58], [13.83, 6.21, 17.63], [12.39, 5.34, 11.91], [12.29, 5.32, 16.98], [12.35, 7.05, 14.47], [13.83, 6.21, 19.52], [12.31, 10.64, 20.14], [10.85, 7.9, 15.13], [10.79, 9.76, 12.56], [12.3, 8.88, 17.63], [10.79, 7.98, 11.93], [10.76, 7.97, 17.0], [10.85, 9.62, 14.46], [12.31, 8.88, 19.52], [15.39, 10.65, 20.15], [13.85, 8.02, 15.11], [13.85, 9.79, 12.59], [15.38, 8.88, 17.62], [13.84, 8.01, 11.96], [13.84, 8.0, 17.0], [13.85, 9.79, 14.48], [15.38, 8.88, 19.52]]}}, "run_times": ["r²SCAN relaxation of the crystal's own cell in VASP (8 atoms): 116 s on 16 vCPUs (AMD EPYC).", "r²SCAN relaxation in VASP (192 atoms): 622 s on 32 vCPUs (AMD EPYC).", "a leg of a r²SCAN trajectory in VASP, 28 runs (192 atoms): 494 to 3,765 s each on 32 vCPUs (AMD EPYC, Intel Xeon).", "r²SCAN relaxation after a trajectory, in VASP, 2 runs (192 atoms): 611 to 716 s each on 32 vCPUs (AMD EPYC, Intel Xeon).", "single points in VASP (r²SCAN, PBEsol, RPBE), 3 runs (192 atoms): 185 to 808 s each on 32 vCPUs (AMD EPYC, Intel Xeon).", "single point in VASP (r²SCAN), 4 runs (192 atoms): 356 to 606 s each on 32 vCPUs (AMD EPYC, Intel Xeon).", "single points in VASP (r²SCAN, HSE06), 3 runs (192 atoms): 962 to 1,263 s each on 32 vCPUs (AMD EPYC, Intel Xeon).", "r²SCAN single point in VASP, with Bader's charges by critic2 (192 atoms): 201 s on 32 vCPUs (AMD EPYC)."]}